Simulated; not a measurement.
{"formula": "Sr3MoO6", "space_group": "P2_1/c", "property": "point defect", "of": {"defect": "Sr vacancy", "site": ["Sr", "2a", 0, 0, 0]}, "method": {"name": "r²SCAN supercell at one k-point, searched from several starting structures in PBEsol, corrected for its size, and set against HSE06's band edges", "program": "VASP 6.6.1, with our DFT code for the band edges and the permittivity, and pydefect 0.10.1 for the correction", "known_error": "This sort of defect wasn't checked systematically, but donors' levels deeper than 0.1 eV were 0.4 eV from measured ones on average, and anion vacancies' 0.6 eV; formation energies were 0.5 eV off for Schottky and Frenkel pairs, nearly all in halides, and a like calculation of neutral oxygen vacancies was 0.8 eV off."}, "notes": ["Only the nearest neighbours are listed, so longer bonds may be left out.", "The remaining notes are on the crystal's structure and ground state.", "The gap in r²SCAN is typically 20 to 30% too narrow, by our tests."], "caution": "Some of these results are doubtful; see the notes after them.", "values": {"stable_charges": null, "transition_levels": null, "formation_energy_with_fermi_level_at_valence_band_top_eV": null, "formation_energy_with_fermi_level_in_mid_gap_eV": null}, "structure": {"cell": {"a": 5.809, "b": 6.07, "c": 10.154, "beta": 124.84}, "sites": [["Sr", "2a", 0, 0, 0], ["Sr", "4e", 0.2598, 0.0532, 0.7453], ["Mo", "2d", 0.5, 0, 0.5], ["O", "4e", 0.1805, 0.0465, 0.2828], ["O", "4e", 0.2752, 0.6727, 0.0449], ["O", "4e", 0.3989, 0.2369, 0.0646]], "relaxed_in": "r²SCAN", "starting_structure": "a calculated one from the Alexandria database"}, "ground_state": {"method": "r²SCAN", "program": "our DFT code", "energy_above_hull_meV_per_atom": 13, "magnetic_order": "none"}, "notes_on_the_results": {"notes": ["Charges from +4 to −2 were calculated, in a supercell of 80 atoms whose images lie 11.6 Å apart. There, at one mean-value k-point, away from Γ, VASP relaxed 50 defect structures with PBEsol, and then, with r²SCAN, the best at each charge that the defect held. A relaxation stops, often at its first step in the second functional, once it is predicted to gain under 4 meV more in the first or 8 meV in the second, and that gain is counted. One that runs out of steps may have up to 50 meV left. The size correction (after Kumagai and Oba) uses a static permittivity of 21 to 29 by axis. Of two sites it is on the one that is lowest at a charge of −2, by 0.60 eV in PBEsol. Its other charges were started only there, and on another site its levels may differ.", "The band edges are HSE06's, by our DFT code, 3.7 eV apart. Aligned by the mean electrostatic potential, HSE06's valence-band top lies 0.73 eV below r²SCAN's, and its conduction-band bottom 0.26 eV above r²SCAN's, whose gap is 2.70 eV with the supercell's settings. Unless it is said below, a deep level stays put while those edges move, so its depth changes by that edge's shift.", "The defect's levels aren't settled, since at a charge of +3 a run didn't finish or didn't settle, and at a charge of +4, +2 and 0 the whole cell rearranged. Started from the same rearrangement, the perfect supercell gains nothing that matters in PBEsol, so the rearrangement is the defect's own, and reaches too far for this cell.", "The study goes on without counting those runs of the defect, so none of the numbers below is settled. That leaves no calculated state at a charge of +3, though one there may be stable. It may lie far lower, so any formation energy below may be far too high, and any charge beyond those that were calculated is a guess. As the Fermi level rises through the gap, the defect's charge goes from +4 to +2, then +1, then −2. (+4/+2) isn't settled: at a charge of +3, a state that holds its electron may be missing. Whatever that state's energy, the charges +4 and +2 cross 0.87 eV above the valence-band top and 2.83 eV below the conduction-band bottom. The charge of +2 may not be stable at all, since the state at a charge of +3 may lie lower. (+2/+1) lies 1.30 eV above the valence-band top and 2.39 eV below the conduction-band bottom. (+1/−2) isn't settled: at a charge of −1, not every starting structure settled in the search for a distortion that traps its hole. Whatever that state's energy, the charges 0 and −2 cross 1.24 eV above the valence-band top and 2.45 eV below the conduction-band bottom. The charge of +1 may not be stable at all, since the state at a charge of −1 may lie lower.", "At a charge of −2, its 6 nearest O (at first 2.42 to 2.48 Å away) move about 0.05 Å outwards. At a charge of +1, with one unpaired electron and 93% of the atoms' spin on two O, one O atom nearby moves 1.7 Å towards the site, and then has 1 O at 1.35 Å. At a charge of +2, one O atom nearby moves 2.0 Å towards the site, and then has 2 O at 1.45 to 1.49 Å. At a charge of +4, one O atom nearby moves 2.0 Å, into the empty site, and then has 2 O at 1.35 Å.", "Formation energy, not settled: 1.68 eV with the Fermi level in mid-gap (−1.80 eV at the valence-band top and −2.01 eV at the conduction-band bottom), under the conditions of growth that favour the defect most, with a chemical potential, counted from the element at 0 K, of −4.89 eV for Sr, in equilibrium with O₂ gas at 1000 K and 1 bar and solid SrMoO₄ from the Materials Project. Under the conditions that favour it least, it costs 2.36 eV more. Where the energy is below zero, the defect would form until it had moved the Fermi level.", "At a charge of +1 the defect can capture an electron from the conduction-band bottom, which frees 2.04 eV. Its luminescence isn't settled, since its levels aren't, so these numbers are only for information. The atoms then move, by 3.7 amu^½ Å in mass-weighted distance, and give 1.37 eV to phonons, so the emission peaks at 0.66 eV. Of that relaxation, 0.35 eV is the correction for the cell's size, mostly for the ions' polarisation beyond it. The motion and its forces are only those within the cell. By the forces that set off that motion, the phonons' mean energy is 73 meV, and so the Huang–Rhys factor is 19. That makes the band 0.75 eV wide at half its height in the cold, and 0.79 eV at 300 K. The two states' parabolas cross 0.08 eV up, which is the classical barrier to capture without light. Any error in HSE06's gap passes into these energies. This capture is at the level (+1/0), 1.66 eV above the valence-band top and 2.04 eV below the conduction-band bottom. That isn't among the levels above, since the state at a charge of 0 misses being stable by 0.28 eV where it comes nearest. In that state, one O atom nearby moves 1.6 Å, and then has 1 O at 1.50 Å.", "At a charge of +4, +3, +2 and 0 at least one starting structure didn't settle, or rearranged the whole cell, and is left out. At a charge of 0 or above, the vacancy's holes can bond the anions around it in many ways. So further starting structures brought those anions together, or moved one towards the empty site. The most promising new structures, if any, were also relaxed in r²SCAN, and count where it finds them clearly lower. A still lower one isn't ruled out. Not every starting structure settled in the search for a distortion that traps a hole at a charge of −2, so a lower state at a charge of −1 may have been missed.", "These further numbers aren't settled. States at a charge of +4, +2 and 0 aren't counted, since the whole cell rearranged. If they are counted, then by r²SCAN's own states, at +4, +2, +1, 0 and −2, (+4/+2) lies 1.35 eV above the valence-band top, (+2/0) lies 1.64 eV above the valence-band top and (0/−2) lies 1.70 eV above the valence-band top. At a charge of −1 the search for a trapped hole found one that is bound by 1.77 eV, but its atoms hadn't come to rest. The distortion that traps the hole costs 0.95 eV, so that its light would peak at 0.97 eV. With a calculated band mass of 1.1 free-electron masses, a hydrogen-like model would bind the electron at a charge of +3 by roughly 0.41 eV, though it doesn't hold for so tight an orbit. With a calculated band mass of 5.7 free-electron masses, a hydrogen-like model would bind the hole at a charge of −1 by roughly 0.54 eV, though it doesn't hold for so tight an orbit.", "The remaining notes are on the crystal's structure and ground state.", "The crystal lies 13 meV per atom above another structure of this formula, one built by analogy with a form of Sr₃WO₆, in space group P1."]}, "run_times": {"this_property": ["Our DFT code, r²SCAN single point (20 atoms, 36 k-points): 10 s on 4 vCPUs (AMD EPYC).", "Our DFT code, HSE06 single point with band energies (20 atoms, 36 k-points, bands at 5 k-points): 2.2 min on 16 vCPUs (AMD EPYC).", "Our DFT code, r²SCAN single point with band energies (20 atoms, 64 k-points, bands at 4 k-points): 16 s on 4 vCPUs (AMD EPYC).", "Our DFT code, r²SCAN DFPT Γ-point phonons, permittivity and Born charges with their ground state (20 atoms, 60 k-points, further k-points of its own for the field's response): 72 s on 16 vCPUs (AMD EPYC).", "pydefect, finite-size charge corrections, 51 runs: 2 to 5 s each on 4 vCPUs, summing to 2.2 min.", "Its runs, timed or not, include those on the perfect crystal, and any on an element, but not those behind its hull of competing phases."]}}